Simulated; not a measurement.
{"formula": "ZnS", "space_group": "P3m1", "property": "point defect", "of": {"defect": "interstitial Zn"}, "method": {"name": "DD-RSH-CAM supercell at one k-point, with the atoms held where r²SCAN left them after a search in PBEsol, and corrected for its size", "program": "VASP 6.6.1, with our DFT code for the band gap and the permittivities, and pydefect 0.10.1 for the correction"}, "notes": ["Charges from +2 to 0 were calculated, in a supercell of 112 atoms whose images lie 10.1 Å apart. There, at one mean-value k-point, away from Γ, VASP relaxed nine defect structures with PBEsol, and then, with r²SCAN, the best at each charge that the defect held. A relaxation stops, often at its first step in the second functional, once it is predicted to gain under 4 meV more in the first or 8 meV in the second, and that gain is counted. One that runs out of steps may have up to 50 meV left. The size correction (after Kumagai and Oba) uses a static permittivity of 8.5 to 8.6 by axis.", "Each charge's spin was chosen at a k-point that splits degenerate levels, and in PBEsol unless another came close there, so a higher one may be the true one. Only its likeliest places were calculated, so a lower one may have been missed. Only the nearest neighbours are listed, so longer bonds may be left out.", "The remaining notes are on the crystal's structure and ground state.", "The gap in r²SCAN is typically 20 to 30% too narrow, by our tests."], "caution": "Some of these results are doubtful; see the notes after them.", "structure": {"cell": {"a": 3.81, "c": 24.91}, "sites": [["Zn", "1a", 0, 0, 0], ["Zn", "1a", 0, 0, 0.2504], ["Zn", "1a", 0, 0, 0.6253], ["Zn", "1b", "1/3", "2/3", 0.1251], ["Zn", "1b", "1/3", "2/3", 0.3755], ["Zn", "1b", "1/3", "2/3", 0.7502], ["Zn", "1c", "2/3", "1/3", 0.5004], ["Zn", "1c", "2/3", "1/3", 0.8751], ["S", "1a", 0, 0, 0.0937], ["S", "1a", 0, 0, 0.3442], ["S", "1a", 0, 0, 0.719], ["S", "1b", "1/3", "2/3", 0.2189], ["S", "1b", "1/3", "2/3", 0.4691], ["S", "1b", "1/3", "2/3", 0.8439], ["S", "1c", "2/3", "1/3", 0.594], ["S", "1c", "2/3", "1/3", 0.9688]], "relaxed_in": "r²SCAN", "starting_structure": "a calculated one from the Materials Project"}, "values": {"host_band_gap_eV": 4.1, "stable_charges": [2, 1, 0], "further_charges_may_be_stable": true, "transition_levels": [{"charges": "+2/+1", "above_valence_band_eV": 2.73, "below_conduction_band_eV": 1.37}, {"charges": "+1/0", "above_valence_band_eV": 2.97, "below_conduction_band_eV": 1.12}]}, "ground_state": {"method": "r²SCAN", "program": "our DFT code", "energy_above_hull_meV_per_atom": 0, "magnetic_order": "none"}, "notes_on_the_results": {"notes": ["VASP then ran DD-RSH-CAM on three of the defect's structures and on the perfect cell, with the atoms held. Those are the states that were stable in r²SCAN or might become so, and the hybrid hasn't tested any other charge. The valence-band top is the perfect cell's highest level, moved by r²SCAN's step from its k-point to the true top, and the gap of 4.1 eV is DD-RSH-CAM's by our DFT code. DD-RSH-CAM's share of exact exchange falls from 100% at short range to 18% at long range, which is the inverse of the crystal's electronic permittivity, and is half way between at 0.4 Å.", "As the Fermi level rises through the gap, the defect's charge goes from +2 to +1, then 0. (+2/+1) lies 2.73 eV above the valence-band top and 1.37 eV below the conduction-band bottom. (+1/0) lies 2.97 eV above the valence-band top and 1.12 eV below the conduction-band bottom. No negative state was found to be stable in the gap.", "Counting from the valence-band top, the study from r²SCAN's energies, in HSE06's gap of 3.4 eV, has (+2/+1) at 2.27 eV; (+1/0) at 2.36 eV. That puts (+2/+1) 1.11 eV and (+1/0) 1.02 eV below HSE06's conduction-band bottom.", "At a charge of +2, it has 4 S at 2.32 Å. At a charge of +1, with one unpaired electron and 47% of the atoms' spin on one Zn, it has 3 S at 2.48 Å and 6 Zn at 2.65 to 2.99 Å. At a charge of 0, it has 6 Zn at 2.53 to 2.93 Å and 3 S at 2.60 Å.", "No run was made at a negative charge, since the search stops where PBEsol shows no level of the defect's own for more electrons, so such a state isn't ruled out.", "Another form of this crystal is 1 meV per atom lower, so this one may be unstable to a distortion that this supercell can't hold."], "on_the_method": {"known_error": "This sort of defect wasn't checked systematically, but donors' levels deeper than 0.1 eV were 0.4 eV from measured ones on average, and anion vacancies' 0.2 eV."}}, "run_times": {"this_property": ["Our DFT code, r²SCAN DFPT permittivity and Born charges with their ground state (16 atoms, 98 k-points, further k-points of its own for the field's response): 42 s on 16 vCPUs (AMD EPYC).", "Our DFT code, RPA@r²SCAN dielectric matrix at one q-point with its ground state (16 atoms, 4 k-points, 1,306 empty bands, 150 eV screening cutoff): 41 s on 16 vCPUs (AMD EPYC).", "Our DFT code, DD-RSH-CAM single point (16 atoms, 36 k-points): 49 s on 16 vCPUs (AMD EPYC).", "Our DFT code, r²SCAN single point (16 atoms, 36 k-points): 10 s on 4 vCPUs (AMD EPYC).", "Our DFT code, HSE06 single point (16 atoms, 36 k-points): 42 s on 16 vCPUs (AMD EPYC).", "Our DFT code, r²SCAN single point with band energies (16 atoms, 144 k-points, bands at 4 k-points): 22 s on 4 vCPUs (AMD EPYC).", "Our DFT code, r²SCAN DFPT Γ-point phonons, permittivity and Born charges with their ground state (16 atoms, 98 k-points, further k-points of its own for the field's response): 89 s on 16 vCPUs (AMD EPYC).", "pydefect, finite-size charge corrections, 10 runs: 2 to 3 s each on 4 vCPUs, summing to 22 s.", "Its runs, timed or not, include those on the perfect crystal, and the semilocal search for the defect's structures."]}}